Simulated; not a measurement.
{"formula": "AcGa3(BO3)4", "space_group": "R32", "property": "refractive index and optical absorption", "method": {"name": "r²SCAN by independent particles, moved to HSE06's gap, without excitons, local fields, phonons or spin–orbit coupling", "program": "dft", "known_error": "In our tests on 54 crystals with direct gaps over 1.2 eV, it missed the refractive index measured below the gap by 3% on average, while Abbe numbers were about a quarter too high, and absorption near the edge was often only half the measured."}, "notes": ["The onsets share the error of HSE06's gap. In our tests on 19 crystals other than halides to which it gave over 6 eV, HSE06 missed the measured gap, mostly an edge of absorption, by 0.65 eV on average, and was usually too narrow.", "The remaining notes are on the crystal's structure and ground state.", "The gap in r²SCAN is typically 20 to 30% too narrow, by our tests."], "structure": {"cell": {"a": 9.578, "c": 7.645}, "sites": [["Ga", "9d", 0.5538, 0, 0], ["Ac", "3a", 0, 0, 0], ["B", "3b", 0, 0, 0.5], ["B", "9e", 0.4413, 0, 0.5], ["O", "9e", 0.5876, 0, 0.5], ["O", "9e", 0.8545, 0, 0.5], ["O", "18f", 0.0297, 0.2206, 0.1944]], "relaxed_in": "r²SCAN", "starting_structure": "a calculated one from the Alexandria database"}, "values": {"refractive_index_at_long_wavelengths": 1.78, "electronic_permittivity": 3.18, "refractive_index_at_589_nm": 1.8, "refractive_index_at_589_nm_by_polarisation": {"across c": 1.82, "along c": 1.76}, "birefringence_at_long_wavelengths": 0.06, "birefringence_at_589_nm": 0.062, "abbe_number": 67, "onset_of_direct_absorption_at_1_per_μm_eV": 6.78, "onset_above_band_gap_eV": 0.54, "onset_of_direct_absorption_at_10_per_μm_eV": 7.59, "direct_absorption_at_589_nm_per_μm": 0, "efficiency_of_an_ideal_solar_cell_0.5_μm_thick_by_direct_absorption_percent": 0.0}, "ground_state": {"method": "r²SCAN", "program": "dft", "energy_above_hull_meV_per_atom": 34, "magnetic_order": "none"}, "notes_on_the_results": {"notes": ["Every transition is moved up by 1.17 eV, which makes the least direct gap 6.24 eV, as in HSE06. That is also its band gap.", "The transition across r²SCAN's least direct gap, at Γ, is weak: its Kane energy 2|p|²/m is 0.01 eV, as a mean over polarisations (0.00 across c and 0.04 along c). The first transition at that point whose mean Kane energy is 1 eV or more lies 0.44 eV higher.", "Direct absorption that is under 1 per μm, but can still matter in a thick piece, begins at the least direct gap of 6.24 eV.", "Some polarisation reaches 1 per μm at 6.73 eV, and at 7.33 eV all of them do, a spread of 0.60 eV. By axis, it is first reached at 6.73 eV across c and 7.33 eV along c.", "Up to 13 eV, the mean ε₂, smoothed by 0.1 eV, has peaks of 4.3 at 10.0 eV and 3.9 at 11.2 eV."]}, "run_times": {"this_property": ["HSE06 single point with band energies (20 atoms, 3×3×3 k-mesh, bands at 5 k-points): 38 s on 16 vCPUs (Intel Xeon).", "r²SCAN single point with independent-particle optics, 2 runs (20 atoms, 100 k-points): 49 s (1 k-point for the optics, 46 empty bands) and 7.9 min (62 empty bands, k·p interpolation between the k-points) on 4 vCPUs (Intel Xeon).", "Together these used 45 vCPU-minutes."]}}